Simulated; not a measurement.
{"formula": "Cu2Ga2TeS3", "space_group": "C2", "property": "dielectric response", "method": {"name": "r²SCAN perturbation theory, at 0 K", "program": "dft"}, "notes": ["In our tests on crystals that have gaps under 1.5 eV and no Pb or Bi, the electronic permittivity was up to 40% off.", "Our six compounds of Cu had electronic permittivities 15 to 38% too high.", "The indices and the reflectance, at normal incidence, hold well below the gap and above the vibrations, and the polarisability is by Clausius and Mossotti's relation. A single permittivity is a mean over directions, and the single index and the reflectance follow from the mean electronic permittivity. The principal indices are listed lowest first, and the birefringence is their spread.", "Tensors have x along a and y in the plane of a and b, and a Born tensor is that of the atom at its site's listed position, with a row for each direction of the field. An element's sites are numbered in the structure's order.", "The listed frequencies are harmonic, at Γ and transverse, with each degenerate set given once. Stability away from Γ wasn't calculated.", "The static permittivity is for a cell that keeps its shape, so it leaves out any part from a piezoelectric strain.", "The values leave out spin–orbit coupling.", "The remaining notes are on the crystal's structure and ground state.", "r²SCAN puts Cu's and Ag's filled d levels too high, so such a compound's gap is typically 0.6 to 1.1 eV too narrow, and can close."], "caution": "Some of these results are doubtful; see the notes after them.", "values": {"static_permittivity": 11.1, "electronic_permittivity": 8.56, "ionic_permittivity": 2.51, "refractive_index": 2.93, "principal_refractive_indices": [2.915, 2.921, 2.941], "birefringence": 0.026, "reflectance_below_the_gap": 0.241, "electronic_polarisability_Å3_per_formula_unit": 28.1, "static_permittivity_tensor": [[11.4, 0, 0.4], [0, 11.0, 0], [0.4, 0, 10.9]], "electronic_permittivity_tensor": [[8.63, 0, 0.06], [0, 8.53, 0], [0.06, 0, 8.52]], "born_charges_e": [{"site": "Cu", "mean": 0.73, "tensor": [[0.73, -0.15, -0.05], [0.04, 0.76, -0.14], [0.04, 0.1, 0.71]]}, {"site": "Ga", "mean": 2.74, "tensor": [[2.83, -0.08, 0.12], [0.09, 2.7, -0.19], [0.05, 0.2, 2.7]]}, {"site": "Te", "mean": -1.1, "tensor": [[-0.79, 0, -0.25], [0, -0.85, 0], [-0.37, 0, -1.66]]}, {"site": "S1", "mean": -2.01, "tensor": [[-2.87, 0, 0.43], [0, -1.71, 0], [0.62, 0, -1.44]]}, {"site": "S2", "mean": -1.92, "tensor": [[-1.72, 0.69, -0.16], [0.71, -2.18, 0.28], [-0.22, 0.39, -1.86]]}], "infrared_active_frequencies_cm-1": [72, 78, 91, 99, 103, 113, 150, 157, 171, 185, 216, 220, 253, 257, 274, 297, 304, 319, 323, 331, 336], "permittivity_that_each_adds": [0.0, 0.0, 0.08, 0.0, 0.02, 0.0, 0.02, 0.0, 0.11, 0.0, 0.28, 0.05, 0.29, 0.31, 0.09, 0.08, 0.34, 0.36, 0.08, 0.01, 0.39], "other_optical_frequencies_cm-1": [], "highest_polar_longitudinal_frequency_cm-1": 363}, "structure": {"cell": {"a": 12.141, "b": 5.484, "c": 5.513, "beta": 116.31}, "sites": [["Cu", "4c", 0.1382, 0, 0.8629], ["Ga", "4c", 0.1301, 0.5417, 0.3961], ["Te", "2a", 0, 0.2593, 0], ["S", "2b", 0, 0.78, 0.5], ["S", "4c", 0.25, 0.2769, 0.746]], "relaxed_in": "r²SCAN", "starting_structure": "a calculated one from the Open Quantum Materials Database"}, "ground_state": {"method": "r²SCAN", "program": "dft", "energy_above_hull_meV_per_atom": 42, "magnetic_order": "none"}, "notes_on_the_results": {"notes": ["The k-mesh may be coarse for the vibrations. It wasn't refined further, since a small error in their forces would change the static permittivity by under 4%.", "The least direct gap is only 0.98 eV in r²SCAN, whose gaps are usually too narrow, so the electronic permittivity and the figures that follow from it may be too large. In our tests r²SCAN's ε∞ was 7% above measurement in GaAs, but 29% in Cu₂O, whose band edge has d states.", "Of the 2.51 that the ions add to the mean permittivity, 0.39 comes from the vibration at 336 cm⁻¹ (kinetic energy 82% S and 18% Ga), 0.36 from that at 319 cm⁻¹ (80% S and 19% Ga) and 0.34 from that at 304 cm⁻¹ (70% S and 28% Ga). The lowest vibration that adds 0.1 or more is at 171 cm⁻¹ (51% Te and 47% Cu), and adds 0.11. The polar vibrations' mean frequency, weighted by what each adds and taken over inverse squares, is 264 cm⁻¹. That leaves out those under 113 cm⁻¹, which together add only 0.10.", "The lowest optical vibration's kinetic energy is 60% Cu, 17% Te, 13% Ga and 10% S, and the highest one's 82% S and 18% Ga."], "on_the_method": {"known_error": "In our tests against measurements, in r²SCAN, electronic permittivities over 5, in transition metals' compounds, were typically 16% too high (12 crystals), and static ones under 20 in those compounds were 13% off (10, mostly measured at room temperature)."}}, "run_times": {"this_property": ["r²SCAN DFPT Γ-point phonons, permittivity and Born charges with their ground state (8 atoms, 128 k-points, 432-point k-mesh for the density and further k-points of its own for the field's response): 2.4 min on 16 vCPUs (AMD EPYC)."]}}